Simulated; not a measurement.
{"material": "amorphous Al₇₃La₂₇ oxynitride with 17% N", "nominal_atomic_percent": {"Al": 30.64, "La": 11.33, "N": 9.86, "O": 48.16}, "how_its_cells_were_made": "The learned potential PET-MAD-S 1.6 cooled 6 melts of about 100 atoms (starting temperature 3500 to 3900 K) at 77 to 87 K/ps, with its pressure corrected to DFT's, to 45% of their starting temperature, and then to 300 K in a few ps. VASP, in r²SCAN+rVV10 without spin, then relaxed each glass's atoms and volume at 0 K. Springs kept the hot anions from pairing. So fast a quench leaves more disorder than a real glass has, and the composition may really crystallise or unmix.", "cell": "Number 3 of 6. One cell's values scatter about the glass's.", "atoms_in_the_cell": {"Al": 31, "La": 11, "N": 10, "O": 48}, "structure": {"method": "A learned potential's quench, last relaxed in r²SCAN+rVV10 by our DFT code.", "cubic_cell_side_angstrom": 10.899, "positions_angstrom": {"Al": [[0.45, 8.33, 6.16], [8.97, 6.45, 2.59], [10.07, 3.68, 4.04], [1.59, 7.71, 3.84], [3.94, 5.9, 3.04], [6.21, 7.09, 1.3], [8.12, 9.49, 1.58], [9.25, 8.86, 3.98], [10.21, 10.04, 8.29], [1.45, 2.23, 0.59], [9.56, 4.25, 7.2], [10.0, 0.87, 2.4], [3.75, 7.92, 10.58], [9.71, 0.68, 10.39], [6.06, 0.08, 3.0], [1.58, 0.39, 6.53], [6.15, 8.39, 3.98], [7.1, 5.09, 7.99], [3.95, 8.86, 2.56], [7.68, 9.9, 6.86], [8.2, 1.75, 8.25], [0.49, 2.36, 8.89], [4.26, 0.29, 0.4], [3.18, 1.42, 8.48], [5.37, 5.84, 5.64], [9.03, 7.26, 8.31], [8.19, 5.95, 5.18], [3.97, 4.44, 7.84], [1.08, 5.07, 2.12], [5.39, 6.19, 9.31], [7.4, 1.36, 0.67]], "La": [[6.63, 3.54, 3.15], [4.02, 8.62, 6.76], [9.59, 0.86, 5.42], [8.56, 4.79, 10.68], [6.44, 9.65, 9.51], [2.55, 0.6, 3.3], [5.35, 1.13, 6.01], [0.19, 8.15, 0.51], [1.27, 5.87, 8.83], [4.26, 3.69, 0.16], [2.25, 3.55, 5.29]], "N": [[8.62, 5.82, 6.96], [8.57, 9.14, 8.3], [5.11, 7.41, 2.74], [7.64, 0.88, 6.83], [8.85, 0.22, 1.09], [5.39, 5.51, 7.43], [2.18, 6.38, 2.72], [4.77, 9.96, 3.84], [5.88, 0.56, 1.21], [0.32, 10.04, 6.8]], "O": [[2.11, 7.96, 5.55], [1.21, 1.19, 5.02], [5.7, 7.57, 5.48], [1.75, 3.98, 0.89], [0.72, 1.21, 1.87], [7.32, 6.62, 9.08], [4.97, 6.68, 0.14], [5.94, 9.78, 7.16], [6.64, 1.4, 3.99], [2.15, 2.29, 9.78], [0.77, 4.0, 3.5], [4.0, 5.33, 4.72], [8.55, 9.49, 5.46], [1.53, 1.8, 7.55], [4.72, 4.54, 2.17], [9.32, 8.25, 2.14], [3.87, 2.18, 4.51], [6.74, 4.97, 5.0], [10.02, 10.43, 3.52], [2.2, 9.09, 2.89], [3.15, 1.48, 1.09], [9.94, 1.13, 8.44], [8.04, 7.34, 4.05], [7.55, 5.96, 1.6], [4.3, 0.47, 9.56], [9.06, 5.1, 3.84], [7.57, 3.05, 1.06], [4.62, 8.0, 9.02], [7.27, 9.61, 3.12], [6.25, 4.54, 9.74], [10.68, 10.1, 10.01], [9.94, 6.73, 9.85], [10.09, 3.39, 5.78], [3.26, 0.06, 7.02], [7.04, 8.53, 0.59], [3.95, 9.38, 0.75], [10.82, 7.35, 7.51], [10.38, 5.82, 1.62], [10.67, 2.18, 10.58], [2.09, 7.56, 10.33], [10.76, 7.92, 4.46], [4.19, 2.69, 7.71], [7.83, 1.12, 9.85], [2.44, 4.91, 7.11], [10.75, 3.99, 8.48], [9.39, 2.24, 3.35], [3.65, 5.19, 9.42], [8.15, 3.52, 8.12]]}}, "density": {"method": "The volume that VASP's r²SCAN+rVV10 gave after the learned potential's quench.", "known_error": "It was 4% from the measured density (root mean square) in 45 oxide glasses and dense films.", "g_per_cm3": 4.2}, "thermal_conductivity": {"method": "Calculated by the harmonic theory of Allen and Feldman, in r²SCAN+rVV10 without spin, by our plane-wave PAW DFT code. That relaxed the cell's atoms again at its volume, to 0.003 eV/Å, and found its force constants by perturbation theory, at 500 eV and Γ. They were interpolated to 4×4×4 wavevectors, with the long-ranged forces of the Born charges. A mode's diffusivity sums its couplings to the others by the heat flux, and we gave that sum's delta function a Gaussian's standard deviation of 1.3 meV, which is four spacings of the lower half of the modes. The modes have Bose–Einstein statistics, and the structure is frozen at every temperature. Anharmonicity, the long free paths of sound waves, any electrons' heat and a film's interfaces are left out.", "known_error": "It usually reads low, and it failed its check on films. For about 55 bulk oxide glasses at room temperature, it gave a median 0.8 of the measured value, and 0.65 to 1.1 for eight in ten. About a quarter of those were measured as diffusivities, which we multiplied by our own heat capacities. For 19 oxide and nitride films the median was 0.8 too, but that range was 0.5 to 1.6, and it predicted the changes between one laboratory's films no better than assuming none. In–Zn and In–Ga–Zn oxides read 0.45 to 0.75, and no oxide of Hf or Zr could be checked. Other temperatures are nearly unchecked, and the cold values can be much lower still, as Si₃N₄'s was at 100 K.", "at_300_k_w_per_m_k": 0.972, "along_x_y_and_z_at_300_k_w_per_m_k": [0.949, 0.922, 1.04], "by_temperature_w_per_m_k": {"100 K": 0.4, "150 K": 0.61, "200 K": 0.77, "250 K": 0.887, "300 K": 0.972, "400 K": 1.08, "500 K": 1.14, "600 K": 1.18}}, "dielectric_response": {"method": "Perturbation theory in r²SCAN+rVV10 by our DFT code, on a shifted 2×2×2 mesh, with the ions' part from the harmonic modes at Γ. One soft mode can dominate that part in a cell.", "known_error": "These weren't themselves checked against measurements. In 356 oxide cells both constants were a median 2% above those of a method in VASP, whose static constant erred by about 25% against measured oxides. That one was 1.6 to 1.8 times too high for five of nine films with much La or Zr, and only 0.4 to 0.6 of the four highest measured constants, those of Nb₂O₅, SrTa₂O₆, LaLuO₃ and a bismuth borate.", "electronic_dielectric_constant": 3.48, "static_dielectric_constant": 13.8, "mean_born_charges_e": {"Al": 2.64, "La": 4.01, "N": -2.33, "O": -2.14}}, "run_times": ["r²SCAN+rVV10 relaxation, perturbation theory with a field and Allen–Feldman sums in our DFT code (100 atoms): 392 s on 16 vCPUs (AMD EPYC)."]}